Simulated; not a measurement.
{"material": "Hf0.5Zr0.5O2 with Gd on 3.12% of the cation sites and F on 1.56% of the anion sites, stress-free", "series": ["Hf0.5Zr0.5O2 with 1 X on cation sites and 1 F on anion sites, in a cell of 32 formula units, stress-free: the element X changes", "Fluorite oxides with 1 Gd on cation sites and 1 F on anion sites, in a cell of 32 formula units, stress-free: the host changes", "Hf0.5Zr0.5O2 with n Gd on cation sites and n F on anion sites, in a cell of 32 formula units, stress-free: the number n changes"], "method": "Plane-wave PAW DFT in our DFT code, with static nuclei, in a neutral periodic cell of 32 formula units, Zr16Hf15GdO63F. Structures were searched with the learned potential PET-MAD, which also proposed the steps, and relaxed on r²SCAN+rVV10's forces at the k-point (¼, ¼, ¼). Values in r²SCAN, PBEsol and LDA are each relaxed again in that functional, on its own lattice, and HSE06's are single points on the r²SCAN+rVV10 structures. Energies, gaps and charges are taken on four k-points that include Γ, after a search for lower electronic states, which also tries spin in the main method, and in the others if the gap is narrow. A gap is between the last filled and the first empty level there, a defect's included. The smooth cutoff is centred at 570 eV, or 510 eV in HSE06. The cell's edges are free and its angles held. The polar phase's long axis is a, its polar and spacer layers alternate along b, and its polar axis is c. Space groups are those of the pure oxides. The starting state was tested for a plateau by relaxing its atoms further, towards 0.001 eV/Å, and then its cell if they moved, and any fall of over 0.5 meV per formula unit was kept. The reversed states and any minimum on a route weren't tested so. The cations are in one fixed quasi-random arrangement. The 4f shell of Gd is held in the core. Coordinations are Hoppe's effective ones, with their weighted bond lengths. The dopants' and vacancies' sites aren't searched again in the reversed state, so it can differ in energy. Uniform reversal is a climbing elastic band on which the rows of anions along c are held in step, as is the ions' net shift along a and b. The atoms are otherwise free. A barrier is its top over the starting state. That top wasn't tested for a second unstable direction, so a lower way may lie beside it. The polarisation is half the charge that a reversal moves along c, by Berry phases. Those phases, and the images' and the reversed state's energies, are at (¼, ¼, ¼). The steepest slope is the field along c at which the band's own path would run downhill throughout. Nothing is relaxed in a field, so it only estimates the intrinsic coercive field. Real films switch by nuclei and moving walls, at lower fields. The free path holds no atoms, and its barrier depends on the cell's size. It was searched with PET-MAD, on which its way between the saddles rests. The other methods have only the saddle that is highest in the main one.", "known_errors": ["The checks against measurements give mean differences, for r²SCAN+rVV10 unless another method is named. Our marks were set beforehand. A value's is in brackets, and changes between compositions or stresses have to be within 50% of their size, with 80% going the right way.", "The polarisation by the tetragonal route, against spontaneous ones inferred from Y-doped HfO2 films: 12% off on 3 values (mark 20%). This met our marks.", "That polarisation, against √3 times the remanent one of (111) HfO2 films with Ce, Y or Zr: 2.1 times as large on 5 values (mark 20%); the changes are 46% off; 2 of 2 go the right way. This missed our marks. A remanent value counts only the part of a film that is polar and switches.", "The steepest slope of a uniform reversal's energy against its polarisation, on the route where it's least, against the coercive fields along c of (111) HfO2 films with Ce, Y or Zr: 7.7 times as large on 5 values (mark 50%). This missed our marks. Films switch by nuclei and moving walls.", "Barriers have no measured values. Other dopants weren't checked, nor the effects of vacancies or strain.", "VASP's r²SCAN+rVV10 differs by 4% on 22 barriers (of 74 meV per formula unit on average).", "In undoped crystals, on 24 barriers (of 106 meV per formula unit on average), the differences from the RPA are 5% for r²SCAN+rVV10, 7% for r²SCAN, 5% for PBEsol, 9% for LDA and 12% for HSE06.", "The free path is searched twice, the second time harder, and the lower sound one is kept. ", "Our DFT code warns that the Berry phases' mesh is coarse, but 2×2×4 k-points changed 15 polarisations by 0.3% at most.", "Another quasi-random arrangement of the dopants changed 48 uniform barriers by 11% on average, and 37 meV per formula unit at most."], "starting_state": {"r²SCAN+rVV10": {"a_b_c_A": [5.262, 5.053, 5.079], "volume_per_cation_site_A3": 33.76, "by_element": {"Gd": {"coordination": 6.9, "bond_A": 2.276, "bader_charge_e": 2.22}, "Hf": {"coordination": 6.8, "bond_A": 2.134, "bader_charge_e": 2.73}, "Zr": {"coordination": 6.7, "bond_A": 2.146, "bader_charge_e": 2.69}, "O": {"coordination": 3.4, "bond_A": 2.141, "bader_charge_e": -1.36}, "F": {"coordination": 3.0, "bond_A": 2.207, "bader_charge_e": -0.82}}, "mean_anion_shifts_from_fluorite_A": {"tetragonal_along_a": 0.355, "polar_along_c": 0.286, "antipolar_along_c": 0.283}}, "gap_eV": {"r²SCAN+rVV10": 4.57, "HSE06": 5.7}}, "uniform_reversal": {"by the tetragonal structure": {"motion": "The threefold oxygens go back through their fluorite sites, and the same layers end polar.", "barrier_meV_per_formula_unit": {"r²SCAN+rVV10": 59.3, "r²SCAN": 57.9, "PBEsol": 56.3, "LDA": 54.0, "HSE06": 56.5}, "polarisation_uC_per_cm2": {"r²SCAN+rVV10": 52.1, "r²SCAN": 50.1, "PBEsol": 52.5, "LDA": 54.6}, "steepest_slope_as_a_field_there_and_back_MV_per_cm": {"r²SCAN+rVV10": [13.0, 13.7], "r²SCAN": [12.7, 13.2], "PBEsol": [12.5, 13.1], "LDA": [12.7, 13.5]}, "reversed_state's_energy_meV_per_formula_unit": {"r²SCAN+rVV10": 4.0, "r²SCAN": 3.9, "PBEsol": 3.6, "LDA": 3.9}, "r²SCAN+rVV10": {"tetragonal_minimum": "yes", "anions'_mean_travel_against_the_cations_A": 0.571, "effective_charge_of_an_anion_over_that_travel_e": -1.92, "images": {"charge_switched_uC_per_cm2": [0.0, 7.0, 14.1, 22.9, 34.2, 40.9, 52.0, 65.1, 72.7, 83.0, 90.4, 97.2, 104.2], "energy_meV_per_formula_unit": [0.0, 7.3, 25.4, 46.8, 56.7, 54.8, 51.7, 56.5, 59.2, 49.1, 29.6, 11.6, 4.0], "largest_force_left_eV_per_A": 0.06}}, "top": {"r²SCAN+rVV10": {"a_b_c_A": [5.228, 5.082, 5.09], "volume_per_cation_site_A3": 33.81, "by_element": {"Gd": {"coordination": 7.3, "bond_A": 2.298, "bader_charge_e": 2.23}, "Hf": {"coordination": 6.3, "bond_A": 2.125, "bader_charge_e": 2.73}, "Zr": {"coordination": 6.4, "bond_A": 2.141, "bader_charge_e": 2.7}, "O": {"coordination": 3.2, "bond_A": 2.135, "bader_charge_e": -1.36}, "F": {"coordination": 3.0, "bond_A": 2.219, "bader_charge_e": -0.82}}, "mean_anion_shifts_from_fluorite_A": {"tetragonal_along_a": 0.293, "polar_along_c": -0.104, "antipolar_along_c": -0.074}}, "gap_eV": {"r²SCAN+rVV10": 4.82, "HSE06": 5.97}}}, "with the layers changing roles": {"motion": "The spacer layers turn polar as the polar ones turn into spacers. Halfway is the Pbcn structure, or the tetragonal one where the antipolar shift vanishes.", "barrier_meV_per_formula_unit": {"r²SCAN+rVV10": 98.6, "r²SCAN": 71.2, "PBEsol": 97.5, "HSE06": 57.7}, "HSE06_along_the_band": {"about": "The r²SCAN+rVV10 top is image 8, where the start is 0. HSE06 was run on each inner image whose r²SCAN+rVV10 energy over the start is positive and exceeds 80% of HSE06's at that top, and its highest counts as its top. Its own path wasn't relaxed.", "energy_by_image_meV_per_formula_unit": {"2": 33.3, "3": 50.1, "4": 42.2, "5": 33.7, "6": 30.1, "7": 39.7, "8": 51.9, "9": 57.7, "10": 43.2}}, "another_way": "In r²SCAN+rVV10 this band keeps an antipolar shift halfway, as the Pbcn structure does. A second band to the same state, begun by the tetragonal structure, has a barrier of 63.4 meV per formula unit. So this route's other values aren't for the lowest way to that state.", "polarisation_uC_per_cm2": {"r²SCAN+rVV10": 52.4, "r²SCAN": 50.3, "PBEsol": 52.8, "LDA": 55.0}, "steepest_slope_as_a_field_there_and_back_MV_per_cm": {"r²SCAN+rVV10": [16.2, 14.0], "r²SCAN": [13.0, 11.0], "PBEsol": [16.0, 13.7]}, "reversed_state's_energy_meV_per_formula_unit": {"r²SCAN+rVV10": 15.1, "r²SCAN": 14.8, "PBEsol": 15.6, "LDA": 16.3}, "no_field": "In LDA the band takes another way, or is too irregular for one.", "antipolar_shift_near_halfway_A": {"r²SCAN+rVV10": 0.36, "r²SCAN": 0.37, "PBEsol": 0.36, "LDA": 0.0}, "r²SCAN+rVV10": {"anions'_mean_travel_against_the_cations_A": 0.569, "effective_charge_of_an_anion_over_that_travel_e": -1.94, "images": {"charge_switched_uC_per_cm2": [0.0, 10.5, 22.2, 34.1, 45.3, 49.2, 52.6, 55.3, 60.7, 70.8, 82.2, 94.4, 104.9], "energy_meV_per_formula_unit": [0.0, 14.8, 52.8, 85.2, 95.1, 94.3, 93.9, 96.2, 98.7, 89.9, 61.5, 28.0, 15.1], "largest_force_left_eV_per_A": 0.06}}, "top": {"r²SCAN+rVV10": {"a_b_c_A": [5.547, 5.035, 5.155], "volume_per_cation_site_A3": 35.99, "by_element": {"Gd": {"coordination": 6.3, "bond_A": 2.273, "bader_charge_e": 2.24}, "Hf": {"coordination": 5.8, "bond_A": 2.083, "bader_charge_e": 2.73}, "Zr": {"coordination": 5.7, "bond_A": 2.097, "bader_charge_e": 2.7}, "O": {"coordination": 2.9, "bond_A": 2.092, "bader_charge_e": -1.36}, "F": {"coordination": 3.0, "bond_A": 2.204, "bader_charge_e": -0.81}}, "mean_anion_shifts_from_fluorite_A": {"tetragonal_along_a": 0.485, "polar_along_c": -0.049, "antipolar_along_c": 0.308}}, "gap_eV": {"r²SCAN+rVV10": 5.09, "HSE06": 6.24}}}, "across the cation planes": {"motion": "The threefold oxygens go on through a plane of cations, by the Pbcm structure. That moves charge the opposite way to the other two routes.", "barrier_meV_per_formula_unit": {"r²SCAN+rVV10": 143.3, "r²SCAN": 156.0, "PBEsol": 147.9, "LDA": 144.8, "HSE06": 175.7}, "polarisation_uC_per_cm2": {"r²SCAN+rVV10": 66.0, "r²SCAN": 67.5, "PBEsol": 66.0, "LDA": 65.8}, "steepest_slope_as_a_field_there_and_back_MV_per_cm": {"r²SCAN+rVV10": [15.2, 15.1], "r²SCAN": [16.0, 15.9], "PBEsol": [15.8, 15.7], "LDA": [16.1, 16.1]}, "reversed_state's_energy_meV_per_formula_unit": {"r²SCAN+rVV10": 0.5, "r²SCAN": 0.5, "PBEsol": 0.5, "LDA": 0.5}, "r²SCAN+rVV10": {"anions'_mean_travel_against_the_cations_A": 0.697, "effective_charge_of_an_anion_over_that_travel_e": -2.0, "images": {"charge_switched_uC_per_cm2": [0.0, 8.3, 19.0, 33.1, 49.1, 66.0, 82.9, 98.9, 113.0, 123.8, 132.1], "energy_meV_per_formula_unit": [0.0, 9.4, 38.2, 83.3, 125.7, 143.1, 125.9, 83.9, 38.9, 10.0, 0.5], "largest_force_left_eV_per_A": 0.04}}, "top": {"r²SCAN+rVV10": {"a_b_c_A": [5.291, 5.003, 4.979], "volume_per_cation_site_A3": 32.95, "by_element": {"Gd": {"coordination": 6.8, "bond_A": 2.28, "bader_charge_e": 2.22}, "Hf": {"coordination": 6.1, "bond_A": 2.111, "bader_charge_e": 2.72}, "Zr": {"coordination": 6.1, "bond_A": 2.127, "bader_charge_e": 2.67}, "O": {"coordination": 3.0, "bond_A": 2.108, "bader_charge_e": -1.35}, "F": {"coordination": 2.4, "bond_A": 2.21, "bader_charge_e": -0.82}}, "mean_anion_shifts_from_fluorite_A": {"tetragonal_along_a": 0.371, "polar_along_c": 0.622, "antipolar_along_c": 0.622}}, "gap_eV": {"r²SCAN+rVV10": 4.64, "HSE06": 5.65}}}}, "easiest_uniform_route": {"r²SCAN+rVV10": "by the tetragonal structure", "PBEsol": "by the tetragonal structure", "HSE06": "by the tetragonal structure or with the layers changing roles (within 2 meV)", "note": "r²SCAN+rVV10 counts the second band with the layers changing roles. The other methods have only the first bands."}, "lowest_free_path_found": {"search": "PET-MAD relaxed 14 paths, towards 3 reversed states. The one that was kept, by its r²SCAN+rVV10 top, began as the route across the cation planes, taken by single rows of oxygen. It has 6 high summits in PET-MAD, of which r²SCAN+rVV10 refined 2. No path began from the second, lower band with the layers changing roles, which might have led to a lower one.", "barrier_meV_per_formula_unit": {"r²SCAN+rVV10": 54.7, "r²SCAN": 59.0, "PBEsol": 54.1, "LDA": 54.0}, "PET-MAD": {"deepest_well_on_the_way_under_both_polar_states_meV_per_formula_unit": 12}, "r²SCAN+rVV10": {"barrier_eV_per_cell": 1.75, "barrier_over_the_lowest_uniform_one": 0.92, "rows_of_oxygen_at_the_top": {"under a fifth of the way": 0, "on their way": 4, "over four fifths of the way": 4}}, "top": {"r²SCAN+rVV10": {"a_b_c_A": [5.258, 5.022, 5.075], "volume_per_cation_site_A3": 33.5, "by_element": {"Gd": {"coordination": 6.9, "bond_A": 2.278, "bader_charge_e": 2.22}, "Hf": {"coordination": 6.7, "bond_A": 2.129, "bader_charge_e": 2.73}, "Zr": {"coordination": 6.7, "bond_A": 2.146, "bader_charge_e": 2.69}, "O": {"coordination": 3.4, "bond_A": 2.136, "bader_charge_e": -1.35}, "F": {"coordination": 3.0, "bond_A": 2.228, "bader_charge_e": -0.82}}, "mean_anion_shifts_from_fluorite_A": {"tetragonal_along_a": 0.321, "polar_along_c": 0.806, "antipolar_along_c": 0.804}}, "gap_eV": {"r²SCAN+rVV10": 4.63, "HSE06": 5.75}}}, "changes": {"from": "Hf0.5Zr0.5O2, stress-free", "the barrier to uniform reversal by the tetragonal structure, in meV per formula unit": {"r²SCAN+rVV10": -2.9, "r²SCAN": -3.2, "PBEsol": -2.9, "LDA": -2.9, "HSE06": -2.9, "methods_agree_on_the_sign": "yes"}, "the barrier to uniform reversal with the layers changing roles, in meV per formula unit": {"r²SCAN+rVV10": 0.3, "r²SCAN": 1.1, "PBEsol": 0.2, "HSE06": 3.4, "methods_agree_on_the_sign": "too close to tell among these, but there is no value in LDA"}, "the barrier to uniform reversal across the cation planes, in meV per formula unit": {"r²SCAN+rVV10": -4.9, "r²SCAN": -5.8, "PBEsol": -4.5, "LDA": -3.5, "HSE06": -5.8, "methods_agree_on_the_sign": "yes"}, "the barrier on the lowest free path found, in meV per formula unit": {"r²SCAN+rVV10": -2.1, "r²SCAN": -2.4, "PBEsol": -2.2, "LDA": -1.9, "methods_agree_on_the_sign": "too close to tell"}, "the polarisation that reverses by the tetragonal structure, in μC/cm²": {"r²SCAN+rVV10": -1.7, "r²SCAN": -1.9, "PBEsol": -2.0, "LDA": -2.1, "methods_agree_on_the_sign": "yes"}, "the polarisation that reverses across the cation planes, in μC/cm²": {"r²SCAN+rVV10": -1.3, "r²SCAN": -1.0, "PBEsol": -1.0, "LDA": -0.9, "methods_agree_on_the_sign": "yes"}}, "r²SCAN+rVV10_structure_at_the_top_by_the_tetragonal_structure": {"cell_A": [[10.457, 0.0, 0.0], [0.0, 10.165, 0.0], [0.0, 0.0, 10.18]], "fractional_positions": {"Gd": "0.0013 0.0065 0.0277", "Hf": "0.9933 0.0016 0.5259; 0.0041 0.2496 0.7745; 0.9959 0.4969 0.5209; 0.0055 0.7471 0.2756; 0.2433 0.2472 0.5272; 0.2448 0.7512 0.5268; 0.5030 0.2479 0.2769; 0.5082 0.2509 0.7754; 0.4926 0.5035 0.0295; 0.4923 0.5041 0.5270; 0.5051 0.7469 0.2791; 0.7487 0.0093 0.7684; 0.7428 0.2449 0.0274; 0.7466 0.2503 0.5227; 0.7395 0.7423 0.0310", "Zr": "0.0066 0.2462 0.2754; 0.9965 0.5027 0.0256; 0.0120 0.7360 0.7669; 0.2533 0.9996 0.2750; 0.2562 0.0061 0.7775; 0.2478 0.2508 0.0232; 0.2540 0.5036 0.2771; 0.2591 0.5038 0.7781; 0.2459 0.7500 0.0277; 0.4958 0.0034 0.0270; 0.4917 0.0052 0.5251; 0.5105 0.7493 0.7770; 0.7548 0.0013 0.2741; 0.7542 0.4991 0.2746; 0.7563 0.5030 0.7757; 0.7476 0.7493 0.5227", "O": "0.1511 0.1257 0.1512; 0.0999 0.1186 0.3980; 0.1472 0.1138 0.6419; 0.1131 0.1314 0.8890; 0.0902 0.3658 0.1364; 0.1573 0.3679 0.3891; 0.0909 0.3617 0.6333; 0.1591 0.3732 0.8878; 0.1473 0.6156 0.1452; 0.1009 0.6193 0.3975; 0.1491 0.6182 0.6476; 0.1066 0.6210 0.8969; 0.1044 0.8600 0.1476; 0.1577 0.8669 0.3902; 0.0896 0.8608 0.6318; 0.1571 0.8679 0.8856; 0.3986 0.1346 0.1480; 0.3500 0.1336 0.3981; 0.3970 0.1368 0.6484; 0.3577 0.1321 0.8991; 0.3412 0.3907 0.1325; 0.4099 0.3881 0.3826; 0.3404 0.3886 0.6314; 0.4111 0.3854 0.8845; 0.3970 0.6344 0.1504; 0.3510 0.6335 0.4000; 0.4000 0.6350 0.6488; 0.3563 0.6306 0.9011; 0.3448 0.8902 0.1314; 0.4076 0.8856 0.3832; 0.3397 0.8894 0.6319; 0.4112 0.8857 0.8825; 0.6448 0.1125 0.1426; 0.6003 0.1165 0.3931; 0.6462 0.1254 0.6437; 0.6028 0.1171 0.8918; 0.5891 0.3599 0.1325; 0.6581 0.3605 0.3822; 0.5918 0.3704 0.6352; 0.6622 0.3619 0.8825; 0.6431 0.6133 0.1495; 0.6005 0.6164 0.3988; 0.6502 0.6244 0.6493; 0.6044 0.6173 0.9013; 0.5897 0.8577 0.1324; 0.6568 0.8614 0.3821; 0.5923 0.8732 0.6377; 0.6692 0.8646 0.8845; 0.8862 0.1413 0.1567; 0.8502 0.1233 0.4057; 0.8978 0.1310 0.6502; 0.8497 0.1345 0.8943; 0.8379 0.3916 0.1249; 0.9056 0.3799 0.3842; 0.8413 0.3860 0.6305; 0.9127 0.3930 0.8767; 0.8964 0.6327 0.1480; 0.8515 0.6257 0.3981; 0.9013 0.6273 0.6438; 0.8548 0.6417 0.8952; 0.8402 0.8805 0.1328; 0.9077 0.8802 0.3853; 0.8394 0.8885 0.6318", "F": "0.9109 0.8900 0.8636"}}, "notes_on_the_results": {"doubts": ["In LDA the band with the layers changing roles settled on another way than in r²SCAN+rVV10, so its top (58.8 meV per formula unit) isn't counted as this route's barrier."]}, "run_times": ["tighter r²SCAN+rVV10 relaxations of the phases in our DFT code, 5 runs (96 atoms): 71 to 741 s each on 8 vCPUs (Intel Xeon).", "one route's r²SCAN+rVV10 relaxations and elastic bands in our DFT code, with starts and steps from PET-MAD, 4 runs (96 atoms): 1,166 to 2,620 s each on 8 vCPUs (AMD EPYC, Intel Xeon).", "a search for paths with PET-MAD, and its r²SCAN+rVV10 saddles in our DFT code, 2 runs (96 atoms): 1,784 to 3,236 s each on 16 vCPUs (Intel Xeon).", "r²SCAN+rVV10 single points in our DFT code, with a search for lower electronic states and Bader charges (96 atoms): 2,213 s on 8 vCPUs (Intel Xeon).", "the phases, bands and saddle relaxed again in r²SCAN, in our DFT code, with steps from PET-MAD (96 atoms): 1,770 s on 8 vCPUs (Intel Xeon).", "tighter r²SCAN relaxations of the phases in our DFT code (96 atoms): 393 s on 8 vCPUs (Intel Xeon).", "r²SCAN single points in our DFT code, with a search for lower electronic states (96 atoms): 1,281 s on 8 vCPUs (Intel Xeon).", "the phases, bands and saddle relaxed again in PBEsol, in our DFT code, with steps from PET-MAD (96 atoms): 1,477 s on 8 vCPUs (Intel Xeon).", "tighter PBEsol relaxations of the phases in our DFT code (96 atoms): 323 s on 8 vCPUs (Intel Xeon).", "PBEsol single points in our DFT code, with a search for lower electronic states (96 atoms): 911 s on 8 vCPUs (Intel Xeon).", "the phases, bands and saddle relaxed again in LDA, in our DFT code, with steps from PET-MAD (96 atoms): 1,846 s on 8 vCPUs (Intel Xeon).", "tighter LDA relaxations of the phases in our DFT code (96 atoms): 202 s on 8 vCPUs (Intel Xeon).", "LDA single points in our DFT code, with a search for lower electronic states (96 atoms): 947 s on 8 vCPUs (Intel Xeon).", "HSE06 single points in our DFT code, with a search for lower electronic states (96 atoms): 7,358 s on 16 vCPUs (Intel Xeon).", "r²SCAN+rVV10 single points in our DFT code, with a search for lower electronic states and Berry phases (96 atoms): 3,089 s on 8 vCPUs (Intel Xeon).", "r²SCAN single points in our DFT code, with a search for lower electronic states and Berry phases (96 atoms): 3,184 s on 8 vCPUs (Intel Xeon).", "PBEsol single points in our DFT code, with a search for lower electronic states and Berry phases (96 atoms): 2,022 s on 8 vCPUs (Intel Xeon).", "LDA single points in our DFT code, with a search for lower electronic states and Berry phases (96 atoms): 3,049 s on 8 vCPUs (Intel Xeon).", "r²SCAN+rVV10 single points in our DFT code, with a search for lower electronic states (96 atoms): 230 s on 8 vCPUs (AMD EPYC).", "HSE06 single points in our DFT code, with a search for lower electronic states (96 atoms): 80 s on one H100."]}